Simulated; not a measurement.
{"formula": "TiTaNb6", "space_group": "Amm2", "property": "orbital make-up of the electronic states", "method": {"name": "r²SCAN, with Löwdin's projections of the states", "program": "our DFT code", "known_error": "In our tests on 61 crystals, our DFT code and VASP agreed within 0.05 eV on a centre and 1 point on a share nine times in ten, but another choice of orbitals often changes a share by 10 to 60% of itself, and typically moves a centre by 0.1 eV, or by 0.3 for an early metal's d and 0.7 for a metal's p."}, "notes": ["Our DFT code projects the states on free atoms' orbitals, made orthogonal by Löwdin's method, and our own script averages over energy, so counts and shares are approximate.", "A shell's centre is the mean energy of the middle 80% of its filled states, over all its element's atoms, and its marks are the means around their 10% and 90% points. Its count includes its share of the bonds, so a formally empty shell has one too.", "Energies are from the Fermi level, and states are counted down to −17 eV. A shell may have gaps between its marks, so its centre is a mean and needn't be a level. Weight in a distant band can pull a mark far out, and the centre too.", "Densities of states are of both spins, and are converged to about 5%, except beside narrow peaks and in dips. Those at the Fermi level are averaged over about 0.1 eV, so beside a steep edge they take in its tail.", "The rest of the states lies in shells that aren't named, such as most elements' outer s, or in no orbital, as between the atoms. Most metals' empty p shells aren't projected on, so their neighbours' counts and shares take in part of that weight.", "These states are calculated without spin–orbit coupling, which would split Ta 5d."], "caution": "The crystal's structure or ground state is in some doubt; see the notes after the results.", "structure": {"cell": {"a": 4.612, "b": 6.613, "c": 9.396}, "sites": [["Ti", "2a", 0, 0, 0], ["Ta", "2b", 0.5, 0, 0.2356], ["Nb", "2a", 0, 0, 0.4906], ["Nb", "2b", 0.5, 0, 0.7494], ["Nb", "4d", 0, 0.2461, 0.7439], ["Nb", "4e", 0.5, 0.2436, 0.4929]], "relaxed_in": "r²SCAN", "starting_structure": "a calculated one from the Alexandria database"}, "values": {"filled_shells": {"Ti 3d": {"electrons_per_atom": 2.7, "centre_eV": -1.28, "lower_mark_eV": -3.0, "upper_mark_eV": -0.2}, "Ta 5d": {"electrons_per_atom": 4.0, "centre_eV": -1.66, "lower_mark_eV": -3.2, "upper_mark_eV": -0.3}, "Nb 4d": {"electrons_per_atom": 4.3, "centre_eV": -1.65, "lower_mark_eV": -3.3, "upper_mark_eV": -0.3}}, "states_at_the_fermi_level_per_eV_per_atom": 1.38, "mean_states_per_eV_per_atom_in_ranges_from_the_fermi_level": {"−1.5 to 0 eV": 1.51, "−0.3 to 0 eV": 1.56, "0 to 0.3 eV": 1.25, "0 to 1.5 eV": 0.72}, "shares_at_the_fermi_level_percent": {"Nb 4d": 60, "Ti 3d": 15, "Ta 5d": 9, "the rest": 15}, "states_at_the_fermi_level_per_eV_per_atom_of_its_element": {"Ti 3d": 1.71, "Ta 5d": 1.03, "Nb 4d": 1.11}}, "ground_state": {"method": "r²SCAN", "program": "our DFT code", "energy_above_hull_meV_per_atom": 16, "magnetic_order": "ferromagnetic", "kind_of_order_is_decided_in_this_method": false}, "notes_on_the_results": {"notes": ["Within 1.5 eV of the Fermi level the density of states, per eV and atom and averaged over about 0.1 eV, is highest (1.82) at −1.25 eV. It stays above half of that from −1.68 to +0.53 eV, which reaches beyond those 1.5 eV. Within 1.5 eV of the Fermi level it is lowest (0.37) at +1.05 eV.", "The remaining notes are on the crystal's structure and ground state.", "The magnetic order is undecided, since the lowest states are too close to rank with confidence. DFT often gives a metal weak moments that the real one lacks, so this one's may not be real."]}, "run_times": {"this_property": ["Our DFT code, r²SCAN single point with density of states, 2 runs (8 atoms, 2,016-point k-mesh for the density of states, spin-polarised): 1.7 min (392 k-points) and 2.3 min (1,200 k-points) on 16 vCPUs (AMD EPYC)."]}}